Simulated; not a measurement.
{"formula": "Zr4Nb2Ga3N3", "space_group": "C2/c", "property": "relaxed structure and formation energy", "method": {"name": "r²SCAN", "program": "dft", "known_error": "On compounds other than oxides and halides in our tests, it missed measured formation enthalpies by 0.06 eV per atom and volumes by 1.6% on average. Its competing phases and elements may have used any of our builds. Put on one zero, their energies agreed within 0.13 meV per atom in nine of ten, but about one magnetic run in fifty ended in another state."}, "notes": ["A learned potential took the relaxation's first steps, and DFT finished it. No distortion of lower symmetry was looked for, except any that an order of spins or orbitals brings, so the crystal may be unstable against one.", "The hull is built from a list of measured and predicted phases of these elements, in the same method. Most of those were relaxed by a learned potential and then loosely by DFT, which in a few left the potential's cell as it was.", "In our tests the cohesive energies of 22 transition metals missed by 0.4 eV per atom on average, and a compound carries its elements' errors in proportion.", "The states at the Fermi level are averaged over about 0.1 eV.", "A label such as Zr1 counts that element's sites, in the structure's order.", "Our list of phases has no other structure of this formula, so none was compared."], "structure": {"cell": {"a": 9.63, "b": 5.576, "c": 14.074, "beta": 103.16}, "sites": [["Zr", "8f", 0.1151, 0.0836, 0.0951], ["Zr", "8f", 0.2187, 0.0826, 0.4049], ["Nb", "8f", 0.0544, 0.4184, 0.9173], ["Ga", "4e", 0, 0.8734, 0.25], ["Ga", "8f", 0.1442, 0.4376, 0.2504], ["N", "4c", 0.25, 0.25, 0], ["N", "8f", 0.0859, 0.2424, 0.4999]], "relaxed_in": "r²SCAN", "before_relaxation": {"source": "a calculated one from the Open Quantum Materials Database", "space_group": "C2/c", "cell": {"a": 9.649, "b": 5.584, "c": 14.171, "beta": 103.13}, "sites": [["Zr", "8f", 0.1145, 0.0835, 0.0946], ["Zr", "8f", 0.2188, 0.083, 0.4054], ["Nb", "8f", 0.0551, 0.4173, 0.9165], ["Ga", "4e", 0, 0.8778, 0.25], ["Ga", "8f", 0.1471, 0.4346, 0.2505], ["N", "4c", 0.25, 0.25, 0], ["N", "8f", 0.0853, 0.2445, 0.5]]}}, "values": {"formation_energy_eV_per_atom": -1.127, "energy_above_hull_meV_per_atom": 124, "cohesive_energy_eV_per_atom": 6.0, "band_gap_eV": 0.0, "states_at_fermi_level_per_eV_per_atom": 0.44, "unenhanced_sommerfeld_coefficient_mJ_per_K2_per_mol_of_atoms": 1.03, "density_g_per_cm3": 7.24, "volume_Å3_per_atom": 15.33, "magnetic_order": "none", "dimensions_of_bonding": 3, "is_polar": false, "nearest_neighbours_Å": {"Nb–N": 2.19, "Zr–N": 2.23, "Ga–Ga": 2.77}, "neighbours": {"Zr1 and Zr2": "3 N at 2.23 to 2.27 Å, 3 Ga at 2.91 Å, 4 Nb at 3.06 to 3.23 Å and 5 Zr at 3.20 to 3.22 Å", "Nb": "3 N (1 at 2.19, 1 at 2.20 and 1 at 2.21 Å), 3 Ga (2 at 2.80 and 1 at 2.81 Å), 1 Nb at 2.91 Å and 8 Zr at 3.06 to 3.23 Å", "Ga1 and Ga2": "2 Ga at 2.77 to 2.80 Å, 2 Nb at 2.80 to 2.81 Å and 4 Zr at 2.91 Å", "N1": "2 Nb at 2.19 Å and 4 Zr at 2.27 Å [NNb₂Zr₄ octahedron, angles 87 to 93°]", "N2": "2 Nb at 2.20 and 2.21 Å and 4 Zr (1 at 2.23, 1 at 2.24 and 2 at 2.27 Å) [NNb₂Zr₄ octahedron, angles 83 to 93°]"}, "lowest_mixture_of_other_formulas": [{"formula": "ZrN", "space_group": "P6_3/mmc", "share_of_atoms": 0.5, "formation_energy_eV_per_atom": -1.953, "structure_is_from": "our own calculations"}, {"formula": "Nb3Ga2", "space_group": "P4/mbm", "share_of_atoms": 0.278, "formation_energy_eV_per_atom": -0.449, "structure_is_from": "the Materials Project"}, {"formula": "Zr3Ga5", "space_group": "Cmcm", "share_of_atoms": 0.222, "formation_energy_eV_per_atom": -0.673, "structure_is_from": "the Materials Project"}], "energy_above_that_mixture_meV_per_atom": 124}, "notes_on_the_results": {"notes": ["Through its 3 N, each Zr shares edges with 2 Zr and 1 Nb, and corners with 5 Zr (Zr–N–Zr 90 to 180°) and 4 Nb. Through its 3 N, Nb shares edges with 2 Zr and 1 Nb, and corners with 8 Zr and 1 Nb (Nb–N–Nb 180°). That count leaves out Ga.", "The formation energy is relative to ω-Zr (lower in r²SCAN than its usual form), bcc Nb, α-Ga and N₂ molecules.", "The ZrN in the mixture lies 16 meV per atom below a measured form, which is in space group Fm-3m (COD 1538058).", "No lower state came from starting with parallel or opposed spins."]}, "run_times": {"relaxation_and_ground_state": ["The learned potential PET-MAD, first guess at the structure, which DFT may not use (24 atoms): 12 s on 4 vCPUs (AMD EPYC).", "r²SCAN single point, 12 runs: from 10 s (24 atoms, 120 k-points, light settings) to 49 s (48 atoms, 48 k-points, spin-polarised, light settings) on 16 vCPUs, summing to 4.4 min.", "r²SCAN relaxation (24 atoms, 120 k-points, 5 steps): 29 s on 16 vCPUs (Intel Xeon).", "r²SCAN single point with band energies (24 atoms, 144 k-points, bands at 164 k-points): 21 s on 16 vCPUs (AMD EPYC).", "Together these used 85 vCPU-minutes."]}}